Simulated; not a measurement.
{"formula": "AgTa2F12", "space_group": "P-1", "property": "surface energy and band edges", "of": {"face": "(1 0 1)", "termination": "2 F, with F at 0.91 Å beneath it as cut"}, "method": {"name": "r²SCAN+rVV10 on a slab, with HSE06 for the band edges that are marked so", "program": "dft", "known_error": "Magnets with a gap are untested, and on ten faces of other crystals ionisation energies were on average 0.8 eV too low in r²SCAN and 0.4 eV off in HSE06, and up to 1.7 and 1.1 too low."}, "notes": ["The slab was started in the crystal's magnetic order, and no other was tried at the face.", "Layers, chains or molecules can stay where the learned potential left them, with forces under the limit, so the outer atoms' moves are unsure.", "The moments are sizes, for each element's outermost atoms, however deep those lie. Each is within a sphere whose radius is about 0.4 of its atom's shortest bond, so a change in that bond at the face changes the value by that alone.", "The cut breaks 3.7 Ag–F (2.44 Å) bonds per nm², for the two new faces together.", "The slab's atoms weren't shaken in DFT, so any distortion that orders the orbitals at the face may have been missed. In our tests with a U on six faces whose ions have a choice of orbitals, shaking lowered two surface energies, by 12 and 23%.", "The slab is bare and stoichiometric. A learned potential (PET-OMat) chose its cut and starting positions, from which r²SCAN+rVV10 relaxed it, with its middle held. A reconstruction may have been missed.", "The values leave out spin–orbit coupling.", "The remaining notes are on the crystal's structure and ground state.", "Without a U, the gap in r²SCAN+rVV10 of a compound with moments on an open d shell can be several times too narrow.", "r²SCAN+rVV10 can choose the wrong magnetic order, or give one to a crystal that really has none."], "caution": "The crystal's structure or ground state is in some doubt; see the notes after the results.", "structure": {"cell": {"a": 4.975, "b": 5.417, "c": 8.782, "alpha": 76.56, "beta": 88.6, "gamma": 65.64}, "sites": [["Ag", "1a", 0, 0, 0], ["Ta", "2i", 0.2335, 0.5262, 0.7218], ["F", "2i", 0.1669, 0.2461, 0.2743], ["F", "2i", 0.1995, 0.2797, 0.9253], ["F", "2i", 0.1799, 0.2804, 0.6237], ["F", "2i", 0.2893, 0.7417, 0.8663], ["F", "2i", 0.2972, 0.7504, 0.545], ["F", "2i", 0.3525, 0.6907, 0.2242]], "relaxed_in": "r²SCAN+rVV10", "starting_structure": "a measured one from the Crystallography Open Database", "slab": {"atoms": 75, "thickness_A": 19.3, "surface_cell": {"a": 5.42, "b": 9.99, "gamma": 90.1}}}, "values": {"surface_energy_J_per_m2": 0.2, "ionisation_energy_eV": 9.35, "electron_affinity_eV": 8.07, "ionisation_energy_hse06_eV": 10.72, "electron_affinity_hse06_eV": 7.51, "gap_at_face_eV": 1.27, "tensile_surface_stress_averaged_over_directions_N_per_m": 0.2, "outer_atoms_move_out_from_slab_middle_A": {"F": {"least": -0.03, "greatest": 0.07}}, "moment_within_spheres_of_topmost_atoms_μB": {"Ag": 0.61}, "their_moment_within_spheres_in_the_crystal_μB": {"Ag": 0.62}}, "ground_state": {"method": "r²SCAN+rVV10", "program": "dft", "energy_above_hull_meV_per_atom": 0, "magnetic_order": "ferromagnetic", "kind_of_order_is_decided_in_this_method": false}, "notes_on_the_results": {"notes": ["The remaining notes are on the crystal's structure and ground state.", "Its volume ends 6% smaller than in the measured structure from which it began. The calculation leaves out thermal and zero-point expansion.", "The magnetic order is undecided, since the lowest states are too close to rank with confidence."]}, "run_times": {"this_property": ["The learned potential PET-OMat, first guess at the structure, which DFT may not use (15 atoms): 11 s on 4 vCPUs (AMD EPYC).", "The learned potential PET-OMat, screening and relaxations of candidate slabs, 4 runs: from 2.0 min (at most 96 atoms, 1 face) to 8.9 min (at most 96 atoms, 13 faces) on 16 vCPUs (AMD EPYC), summing to 19 min.", "r²SCAN+rVV10 relaxation in a fixed cell, 6 runs (spin-polarised, cell with vacuum): from 29 s (30 atoms, 12 k-points, 7 steps) to 78 s (75 atoms, 6 k-points, 7 steps) on 16 vCPUs (AMD EPYC), summing to 5.3 min.", "r²SCAN+rVV10 single point, 12 runs (spin-polarised): from 10 s (15 atoms, 60 k-points) to 74 s (75 atoms, 12 k-points, cell with vacuum) on 16 vCPUs (AMD EPYC), summing to 6.0 min.", "r²SCAN+rVV10 single point with band energies, 4 runs (spin-polarised): from 8 s (15 atoms, 40 k-points, bands at 1 k-point) to 2.5 min (75 atoms, 12 k-points, bands at 29 k-points, cell with vacuum) on 16 vCPUs (AMD EPYC), summing to 5.6 min.", "HSE06 single point with band energies (15 atoms, 40 k-points, bands at 3 k-points, spin-polarised): 34 s on 16 vCPUs (AMD EPYC).", "HSE06 single point, 3 runs (spin-polarised, cell with vacuum): from 72 s (30 atoms, 9 k-points) to 2.4 min (45 atoms, 6 k-points) on 16 vCPUs (AMD EPYC), summing to 6.0 min.", "Together these used 11 vCPU-hours.", "These runs were for 3 cuts of its faces together."]}}